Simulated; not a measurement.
{"formula": "GdCo2Ge2", "space_group": "I4/mmm", "property": "electric field gradients and quadrupole couplings", "method": {"name": "r²SCAN", "program": "dft", "known_error": "In our tests on 74 crystals, none a known magnet or with a U, 83 quadrupole couplings lay typically 10% from the measured ones, but small ones can be far off, and in four salts with nearly degenerate d orbitals Fe's Mössbauer splittings were mostly 1.6 to 3 times too large."}, "notes": ["The gradients are for atoms at rest. Vzz is the tensor's principal value of largest size. A coupling is the size of eQVzz/h, for the isotope's tabulated quadrupole moment Q (Stone, IAEA, INDC(NDS)-0833, 2021).", "Spin–orbit coupling is left out, which can move the gradients at and beside Gd. In our tests it moved some heavy elements' by next to nothing, and Bi's in Bi₂Se₃ by over half.", "The gradient at Gd is less sure than the known error says: in our tests on three metals, Gd's was 0.4 to 1.6 times the measured one.", "The gradients are those of the magnetic state, whose order, uneven filling of the orbitals or slight distortion can give a site a gradient or an asymmetry that the structure's symmetry forbids. Where it makes a site's atoms differ, the largest is given. An NQR line leaves out the hyperfine field of that order, which would split it.", "The remaining notes are on the crystal's structure and ground state.", "r²SCAN puts the magnetic metals Cr, Fe and Co too low in energy beside many of their compounds, so one that has been made can seem unstable, most of all where that element is among its competing phases.", "r²SCAN can choose the wrong magnetic order in a metal."], "caution": "Some of these results are doubtful; see the notes after them.", "values": {"sites": {"Gd": {"Vzz_1e21_V_per_m2": -4.53, "asymmetry": 0.0, "isotope": "155Gd", "quadrupole_coupling_size_MHz": 139, "highest_NQR_line_MHz": 69.6}, "Co": {"Vzz_1e21_V_per_m2": -3.76, "asymmetry": 0.0, "Vzz_axis": "along c", "isotope": "59Co", "quadrupole_coupling_size_MHz": 38.2, "highest_NQR_line_MHz": 8.18}, "Ge": {"Vzz_1e21_V_per_m2": 7.51, "asymmetry": 0.0, "isotope": "73Ge", "quadrupole_coupling_size_MHz": 35.6, "highest_NQR_line_MHz": 5.93}}}, "structure": {"cell": {"a": 3.937, "c": 10.142}, "sites": [["Gd", "2a", 0, 0, 0], ["Co", "4d", 0, 0.5, 0.25], ["Ge", "4e", 0, 0, 0.3706]], "relaxed_in": "r²SCAN", "starting_structure": "a calculated one from the Materials Project"}, "ground_state": {"method": "r²SCAN", "program": "dft", "energy_above_hull_meV_per_atom": 11, "magnetic_order": "antiferromagnetic", "kind_of_order_is_decided_in_this_method": false}, "notes_on_the_results": {"notes": ["By Löwdin's projections, Co's d orbitals hold 7.98 electrons, and dxy + dx²−y² − (dxz + dyz)/2 − dz² is −0.15, with z along the axis of Vzz. These counts move charge from anions to cations, so they compare only between sites with like neighbours, and to about 0.03 electron. A positive imbalance makes Vzz more positive, but uneven p orbitals, which aren't counted, often outweigh it.", "At Gd and Ge, a coarser mesh of k-points may change the gradient by up to a quarter, or by 0.04 × 10²¹ V/m² where it is small.", "The remaining notes are on the crystal's structure and ground state.", "The crystal lies 11 meV per atom above another structure of this formula, one from the Materials Project in space group I4/mmm, which starts out like this one and relaxes to a lower minimum that is 2% larger in volume."]}, "run_times": {"this_property": ["r²SCAN single point with electric field gradients, 2 runs (10 atoms, spin-polarised): 48 s (1,152 k-points) and 62 s (2,560 k-points) on 16 vCPUs (AMD EPYC).", "r²SCAN single point (10 atoms, 588 k-points, spin-polarised): 29 s on 16 vCPUs (AMD EPYC).", "Together these used 37 vCPU-minutes."]}}